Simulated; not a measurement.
{"formula": "Na3NiCr2S6", "space_group": "C2/m", "property": "magnetic ground state among collinear orders", "method": {"name": "r²SCAN", "program": "dft", "known_error": "On insulators without a U in our tests, it told rightly whether a magnet has a net moment or is an antiferromagnet in 124 of 135, missed measured ordered moments by 0.4 μB on average, and gave an order to 9 of 22 that really have none. Its competing phases and elements may have used any of our builds. Put on one zero, their energies agreed within 0.13 meV per atom in nine of ten, but about one magnetic run in fifty ended in another state."}, "notes": ["The moments are spins alone, and a site's is that within a sphere whose radius is about 0.4 of its atom's shortest bond.", "A label such as S2 counts that element's sites, in the structure's order.", "r²SCAN's large moments can open a gap in a chalcogenide or pnictide of Fe, Co or Ni that is really a metal, as FeSe is, though a real gap may also be over twice as wide."], "caution": "Some of these results are doubtful; see the notes after them.", "values": {"magnetic_order": "antiferromagnetic", "kind_of_order_is_decided_in_this_method": true, "net_moment_μB_per_formula_unit": 0.0, "site_moments_μB": {"Ni": [0.85, -0.85], "Cr": [2.69, -2.69], "S2": [0.04, -0.04]}, "list_of_orders": [{"order": "the ground state's order (spins opposed in all of the Cr–Cr pairs at 3.53 Å, 2/3 of the Cr–Ni pairs at 3.55 Å and all of the Ni–Ni pairs at 6.75 Å)", "energy_meV_per_magnetic_atom": -23}, {"order": "spins opposed in all of the Cr–Cr pairs at 3.53 Å, 2/3 of the Cr–Ni pairs at 3.55 Å and none of the Ni–Ni pairs at 6.75 Å", "energy_meV_per_magnetic_atom": -22}, {"order": "spins opposed in none of the Cr–Cr pairs at 3.53 Å, all of the Cr–Ni pairs at 3.55 Å and none of the Ni–Ni pairs at 6.75 Å", "energy_meV_per_magnetic_atom": -9.6}, {"order": "parallel spins", "energy_meV_per_magnetic_atom": 0}]}, "structure": {"cell": {"a": 6.085, "b": 10.705, "c": 6.745, "beta": 107.19}, "sites": [["Na", "2a", 0, 0, 0], ["Na", "4g", 0, 0.3336, 0], ["Ni", "2d", 0, 0.5, 0.5], ["Cr", "4h", 0, 0.1694, 0.5], ["S", "4i", 0.2426, 0, 0.688], ["S", "8j", 0.2342, 0.3345, 0.7025]], "relaxed_in": "r²SCAN", "starting_structure": "a calculated one from the Alexandria database"}, "ground_state": {"method": "r²SCAN", "program": "dft", "energy_above_hull_meV_per_atom": 28}, "notes_on_the_results": {"notes": ["By their coarse meshes of k-points, the list's energies can be several meV off.", "Spins are opposed in all of the Cr–Cr pairs at 3.50 Å and in 2/3 of the Cr–Ni pairs at 3.54 Å.", "This is the lowest state found from 17 collinear starts. The list's distances and energies, per Ni or Cr atom, are from rougher runs with fewer k-points, on the structure relaxed from parallel spins. With the two compared states relaxed and with the full k-points, this state lies 27 meV per Ni or Cr atom below parallel spins. Started afresh on this state's own structure, with no atom moved, parallel spins lie 30 meV per Ni or Cr atom above it. The list leaves out further states, from −9.6 up."]}}